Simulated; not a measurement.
{"formula": "C24H24Cl2N8O4Pt", "space_group": "P-1", "property": "relaxed structure and formation energy", "method": {"name": "r²SCAN+rVV10", "program": "dft", "known_error": "On molecular and organic crystals with hydrogen in our tests, none with a Hubbard U, it put 14 formation energies 0.1 eV per atom below their measured enthalpies, and made volumes 5% too small, on average. Its competing phases and elements may have used any of our builds. Put on one zero, their energies agreed within 0.13 meV per atom in nine of ten, but about one magnetic run in fifty ended in another state."}, "notes": ["The values with spin–orbit coupling rest on a further run, with no atom moved. All the others leave it out.", "The hull is built from a list of measured and predicted phases of these elements, in the same method. Most of those were relaxed by a learned potential and then loosely by DFT, which in a few left the potential's cell as it was.", "In our tests the cohesive energies of 22 transition metals missed by 0.4 eV per atom on average, and a compound carries its elements' errors in proportion.", "The formation energy leaves out zero-point energy, which matters with so much hydrogen, and in our tests those of compounds rich in N–H bonds lay 0.06 to 0.19 eV per atom below their measured enthalpies.", "The cohesive energy is relative to free atoms, and not to free molecules.", "An organic compound can lie far above the hull and still keep, since its bonds change only over high barriers.", "The groups are judged by their atoms' distances, and leave out bonds to metals.", "A label such as C1 counts that element's sites, in the structure's order.", "The formation energy is relative to fcc Pt, graphite, O₂ molecules, N₂ molecules, H₂ molecules and Cl₂ molecules.", "Our list of phases has no other structure of this formula, so none was compared.", "In a crystal of molecules, the gap in r²SCAN+rVV10 was typically 35 to 45% narrower than by G₀W₀ in our tests.", "With spin–orbit coupling a gap in r²SCAN+rVV10 is usually too narrow, so it needn't be nearer the real one than the gap without."], "values": {"formation_energy_eV_per_atom": -0.231, "energy_above_hull_meV_per_atom": 191, "cohesive_energy_eV_per_atom": 4.99, "band_gap_eV": 2.69, "gap_is_direct": false, "least_direct_gap_eV": 2.76, "density_g_per_cm3": 1.95, "volume_Å3_per_atom": 10.22, "magnetic_order": "none", "formation_energy_with_spin_orbit_eV_per_atom": -0.23, "band_gap_with_spin_orbit_eV": 2.58, "least_direct_gap_with_spin_orbit_eV": 2.63, "covalent_groups_of_non_metals_per_formula_unit": {"C6H6N2O": 4}, "dimensions_of_bonding": 0, "is_polar": false, "nearest_neighbours_Å": {"N–H": 1.01, "C–H": 1.08, "C–O": 1.24, "C–N": 1.33, "C–C": 1.38, "Pt–N": 2.02, "H–Cl": 2.2}, "neighbours": {"Pt": "4 N at 2.02 Å [PtN₄ square]", "C1, C2, C6 and C10": "1 H at 1.08 to 1.09 Å and 2 C at 1.38 to 1.39 Å (C–C–C 119 to 120°)", "C3 and C8": "3 C at 1.38 to 1.50 Å", "C4, C5, C7 and C9": "1 H at 1.08 to 1.09 Å, 1 N at 1.34 to 1.35 Å and 1 C at 1.38 to 1.39 Å (N–C–C 121 to 122°)", "C11 and C12": "1 O at 1.24 Å, 1 N at 1.33 to 1.34 Å and 1 C at 1.50 Å", "O1 and O2": "1 C at 1.24 Å", "N1 and N2": "2 C at 1.34 to 1.35 Å (120° apart) and 1 Pt at 2.02 Å", "N3 and N4": "2 H at 1.01 to 1.03 Å (118 to 120° apart) and 1 C at 1.33 to 1.34 Å", "H1, H2, H3, H4, H5, H6, H7 and H8": "1 C at 1.08 to 1.09 Å", "H9": "1 N at 1.01 Å, facing 1 Cl at 2.53 Å (N–H···Cl 160°)", "H10 and H11": "1 N at 1.02 to 1.03 Å, facing 1 O at 1.81 to 1.90 Å (N–H···O 172 to 175°)", "H12": "1 N at 1.02 Å, facing 1 Cl at 2.20 Å (N–H···Cl 172°)", "Cl": "1 H at 2.20 Å"}, "lowest_mixture_of_other_formulas": [{"formula": "NH4CH2O2N", "space_group": "Ibam", "share_of_atoms": 0.349, "formation_energy_eV_per_atom": -0.731, "structure_is_from": "the Materials Project"}, {"formula": "C", "share_of_atoms": 0.343}, {"formula": "NH4Cl", "space_group": "P-43m", "share_of_atoms": 0.152, "formation_energy_eV_per_atom": -0.706, "structure_is_from": "the Materials Project"}, {"formula": "Pt(NH3)4Cl2·4NH3", "space_group": "P2_1/c", "share_of_atoms": 0.111, "formation_energy_eV_per_atom": -0.471, "structure_is_from": "the Materials Project"}, {"formula": "C3H6N6", "space_group": "P2_1/c", "share_of_atoms": 0.032, "formation_energy_eV_per_atom": -0.23}, {"formula": "Pt", "share_of_atoms": 0.013}], "energy_above_that_mixture_meV_per_atom": 191}, "structure": {"cell": {"a": 8.042, "b": 8.489, "c": 9.964, "alpha": 85.53, "beta": 88.82, "gamma": 71.65}, "sites": [["Pt", "1a", 0, 0, 0], ["C", "2i", 0.0234, 0.4777, 0.2075], ["C", "2i", 0.0905, 0.1901, 0.5485], ["C", "2i", 0.0721, 0.8201, 0.4092], ["C", "2i", 0.0887, 0.88, 0.2781], ["C", "2i", 0.1267, 0.6575, 0.9238], ["C", "2i", 0.1286, 0.5212, 0.8556], ["C", "2i", 0.1701, 0.2129, 0.1236], ["C", "2i", 0.1763, 0.3454, 0.1942], ["C", "2i", 0.2016, 0.0896, 0.7708], ["C", "2i", 0.2282, 0.1446, 0.6399], ["C", "2i", 0.2256, 0.7654, 0.5034], ["C", "2i", 0.3374, 0.3425, 0.2682], ["O", "2i", 0.2007, 0.7571, 0.6263], ["O", "2i", 0.3189, 0.4005, 0.3801], ["N", "2i", 0.0188, 0.2107, 0.0697], ["N", "2i", 0.0449, 0.0773, 0.81], ["N", "2i", 0.3849, 0.7301, 0.4478], ["N", "2i", 0.4917, 0.2735, 0.2111], ["H", "2i", 0.0267, 0.577, 0.2682], ["H", "2i", 0.1059, 0.237, 0.4464], ["H", "2i", 0.2115, 0.8903, 0.238], ["H", "2i", 0.2425, 0.6666, 0.9728], ["H", "2i", 0.2501, 0.4192, 0.8509], ["H", "2i", 0.2834, 0.1036, 0.1125], ["H", "2i", 0.3045, 0.0574, 0.8462], ["H", "2i", 0.3561, 0.1529, 0.6121], ["H", "2i", 0.4022, 0.719, 0.3474], ["H", "2i", 0.3975, 0.7296, 0.7384], ["H", "2i", 0.4917, 0.6761, 0.5094], ["H", "2i", 0.5004, 0.2456, 0.1126], ["Cl", "2i", 0.4601, 0.7892, 0.1031]], "relaxed_in": "r²SCAN+rVV10", "before_relaxation": {"source": "a measured one from the Crystallography Open Database", "space_group": "P-1", "cell": {"a": 8.15, "b": 8.794, "c": 10.008, "alpha": 85.98, "beta": 89.7, "gamma": 70.68}, "sites": [["Pt", "1a", 0, 0, 0], ["C", "2i", 0.0102, 0.4719, 0.2015], ["C", "2i", 0.0772, 0.1926, 0.5523], ["C", "2i", 0.0839, 0.8129, 0.4054], ["C", "2i", 0.0955, 0.8735, 0.2752], ["C", "2i", 0.1355, 0.6648, 0.9265], ["C", "2i", 0.1399, 0.5301, 0.8615], ["C", "2i", 0.1601, 0.211, 0.1267], ["C", "2i", 0.1626, 0.3428, 0.1932], ["C", "2i", 0.1947, 0.0863, 0.7712], ["C", "2i", 0.2169, 0.1424, 0.6422], ["C", "2i", 0.2388, 0.756, 0.4993], ["C", "2i", 0.3231, 0.3421, 0.2679], ["O", "2i", 0.2168, 0.7481, 0.6205], ["O", "2i", 0.304, 0.3972, 0.3794], ["N", "2i", 0.011, 0.2063, 0.0705], ["N", "2i", 0.0398, 0.0791, 0.8114], ["N", "2i", 0.3943, 0.7201, 0.4432], ["N", "2i", 0.4745, 0.2806, 0.2108], ["H", "2i", 0.0086, 0.5604, 0.2496], ["H", "2i", 0.0912, 0.2297, 0.464], ["H", "2i", 0.2025, 0.8817, 0.2466], ["H", "2i", 0.237, 0.6667, 0.9695], ["H", "2i", 0.243, 0.4413, 0.86], ["H", "2i", 0.2633, 0.1233, 0.1204], ["H", "2i", 0.2897, 0.0526, 0.8318], ["H", "2i", 0.3261, 0.1465, 0.6155], ["H", "2i", 0.4036, 0.7233, 0.3562], ["H", "2i", 0.4331, 0.717, 0.7485], ["H", "2i", 0.4767, 0.6879, 0.4951], ["H", "2i", 0.4797, 0.2638, 0.1324], ["Cl", "2i", 0.4643, 0.8011, 0.0996]]}}, "measured": ["Measured at 213 K: a = 8.150 Å, b = 8.794 Å, c = 10.008 Å, α = 85.98°, β = 89.70° and γ = 70.68° (Brammer et al., Journal of the Chemical Society, Dalton Transactions, 2000; COD 7009915). The relaxed volume is 4.7% smaller. In the measured cell, the relaxed fractional coordinates put every atom but H within 0.16 Å of its measured place, and every H within 0.31 Å. A measured place of H is often rough, above all where it was found with X-rays, which hardly see H and put it too near the atom that it is bonded to."], "notes_on_the_results": {"notes": ["DFT reaches this structure both by itself and after a learned potential has taken the relaxation's first steps. No distortion of lower symmetry was looked for, except any that an order of spins or orbitals brings, so the crystal may be unstable against one.", "The strongest bonds, judged by their lengths, form separate PtC₂₄O₄N₈H₂₄ groups and single Cl atoms, and the shortest contact between those is O–H at 1.81 Å. That joins two of one kind of part, and not parts of different kinds. Between atoms other than H it is O–N at 2.84 Å.", "No moments survive from a start with parallel spins.", "The band gap is indirect, from the zone-boundary point k = (0, 0, 0.5) to the zone-boundary point k = (0.5, 0.5, 0). The least direct gap lies at the zone-boundary point k = (0.5, 0.5, 0). Here k is in the reciprocal axes of the conventional cell."]}, "run_times": {"relaxation_and_ground_state": ["The learned potential PET-MAD, first guess at the structure, which DFT may not use (63 atoms): 41 s on 4 vCPUs (Intel Xeon).", "r²SCAN+rVV10 single point, 3 runs (63 atoms): from 12 s (12 k-points) to 16 s (18 k-points, spin-polarised) on 16 vCPUs, summing to 41 s.", "r²SCAN+rVV10 relaxation, 5 runs (63 atoms): from 11 s (12 k-points, 6 steps) to 64 s (18 k-points, 12 steps) on 16 vCPUs, summing to 2.3 min.", "r²SCAN+rVV10 single point with band energies, 3 runs (63 atoms, 18 k-points): from 23 s (bands at 94 k-points) to 45 s (bands at 67 k-points) on 16 vCPUs, summing to 93 s.", "r²SCAN+rVV10+SOC single point with band energies, 2 runs (63 atoms, 12 k-points): 41 s (with a search for the band edges over many further k-points) and 66 s (bands at 13 k-points) on 16 vCPUs (Intel Xeon).", "Together these used 1.7 vCPU-hours."]}}